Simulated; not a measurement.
{"formula": "Ti4CoSb2", "space_group": "I4/mcm", "property": "orbital make-up of the electronic states", "method": {"name": "r²SCAN, with Löwdin's projections of the states", "program": "our DFT code", "known_error": "In our tests on 61 crystals, our DFT code and VASP agreed within 0.05 eV on a centre and 1 point on a share nine times in ten, but another choice of orbitals often changes a share by 10 to 60% of itself, and typically moves a centre by 0.1 eV, or by 0.3 for an early metal's d and 0.7 for a metal's p."}, "notes": ["Our DFT code projects the states on free atoms' orbitals, made orthogonal by Löwdin's method, and our own script averages over energy, so counts and shares are approximate.", "A shell's centre is the mean energy of the middle 80% of its filled states, over all its element's atoms, and its marks are the means around their 10% and 90% points. Its count includes its share of the bonds, so a formally empty shell has one too.", "Energies are from the Fermi level, and states are counted down to −12 eV, or −17 for Ti 3d, Sb 5s and Sb 5p. A shell may have gaps between its marks, so its centre is a mean and needn't be a level. Weight in a distant band can pull a mark far out, and the centre too.", "Densities of states are of both spins, and are converged to about 5%, except beside narrow peaks and in dips. Those at the Fermi level are averaged over about 0.1 eV, so beside a steep edge they take in its tail.", "The rest of the states lies in shells that aren't named, such as most elements' outer s, or in no orbital, as between the atoms. Most metals' empty p shells aren't projected on, so their neighbours' counts and shares take in part of that weight.", "These states are calculated without spin–orbit coupling, which would split Sb 5p.", "The remaining notes are on the crystal's structure and ground state.", "r²SCAN puts the magnetic metals Cr, Fe and Co too low in energy beside many of their compounds, so one that has been made can seem unstable, most of all where that element is among its competing phases."], "caution": "The crystal's structure or ground state is in some doubt; see the notes after the results.", "structure": {"cell": {"a": 10.335, "c": 4.833}, "sites": [["Ti", "16k", 0.08, 0.199, 0], ["Co", "4a", 0, 0, 0.25], ["Sb", "8h", 0.145, 0.645, 0]], "relaxed_in": "r²SCAN", "starting_structure": "a calculated one, made by putting other elements into a structure from the Materials Project or the Crystallography Open Database and relaxing it with the learned potential PET-OMat"}, "values": {"filled_shells": {"Ti 3d": {"electrons_per_atom": 3.0, "centre_eV": -1.77, "lower_mark_eV": -4.1, "upper_mark_eV": -0.4}, "Co 3d": {"electrons_per_atom": 7.8, "centre_eV": -2.34, "lower_mark_eV": -3.4, "upper_mark_eV": -0.9}, "Sb 5s": {"electrons_per_atom": 1.6, "centre_eV": -9.91, "lower_mark_eV": -10.8, "upper_mark_eV": -6.4}, "Sb 5p": {"electrons_per_atom": 3.8, "centre_eV": -3.21, "lower_mark_eV": -5.1, "upper_mark_eV": -1.1}}, "states_at_the_fermi_level_per_eV_per_atom": 0.45, "mean_states_per_eV_per_atom_in_ranges_from_the_fermi_level": {"−1.5 to 0 eV": 0.9, "−0.3 to 0 eV": 0.5, "0 to 0.3 eV": 0.85, "0 to 1.5 eV": 1.05}, "shares_at_the_fermi_level_percent": {"Ti 3d": 77, "Co 3d": 13, "Sb 5p": 4, "the rest": 6}, "states_at_the_fermi_level_per_eV_per_atom_of_its_element": {"Ti 3d": 0.61, "Co 3d": 0.43, "Sb 5s": 0.004, "Sb 5p": 0.066}}, "ground_state": {"method": "r²SCAN", "program": "our DFT code", "energy_above_hull_meV_per_atom": 49, "magnetic_order": "antiferromagnetic", "kind_of_order_is_decided_in_this_method": false}, "notes_on_the_results": {"notes": ["Within 1.5 eV of the Fermi level the density of states, per eV and atom and averaged over about 0.1 eV, is highest (1.36) at +0.50 eV. Within 1.5 eV of the Fermi level it is lowest (0.43) at −0.05 eV.", "The remaining notes are on the crystal's structure and ground state.", "The magnetic order is undecided, since the lowest states are too close to rank with confidence. Only some starts reach its moments, and DFT often gives such a metal moments that the real one lacks, so this one's may not be real."]}, "run_times": {"this_property": ["Our DFT code, r²SCAN single point with density of states (28 atoms, 128 k-points, 686-point k-mesh for the density of states, spin-polarised): 3.9 min on 16 vCPUs (AMD EPYC)."]}}